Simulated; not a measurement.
{"formula": "Ag2BO2F", "space_group": "Cmcm", "property": "Seebeck coefficient against doping and temperature", "of": {"carriers": "holes"}, "method": {"name": "Boltzmann equation at a constant relaxation time, on HSE06's bands with spin–orbit coupling, as our own script fitted them to its levels and r²SCAN's", "program": "The DFT code and BoltzTraP2 26.3.1", "known_error": "In our only tests with gaps over 1 eV in r²SCAN, on three oxides and TiCoSb, whose gaps reach 2.2 eV, it fell short of all 14 measured coefficients, typically by a third."}, "notes": ["BoltzTraP2 interpolated the bands from 106 k-points that symmetry leaves distinct, and misses further points near the edges by about 1 meV.", "Each mass is that of one parabolic band with as many holes and the same conductivity or Seebeck coefficient.", "The values without an axis are for grains of all orientations side by side.", "While one sign of carrier conducts, the coefficient depends on how the relaxation time changes with energy, and not on its length. The second set of values has scattering in proportion to the density of states, which in doped crystals missed measurements by more, nearly always falling short, and sometimes had the wrong sign.", "Doping only moves the Fermi level in the static crystal's bands, which is crude at 10²¹ per cm³. Phonon drag and polarons are left out, and whether the crystal can be so doped or so heated isn't calculated.", "The remaining notes are on the crystal's structure and ground state.", "r²SCAN puts Cu's and Ag's filled d levels too high, so such a compound's gap is typically 0.8 to 1.5 eV too narrow, and can close."], "caution": "Some of these results are doubtful; see the notes after them.", "values": {"net_doping_per_cm3": [1e+18, 1e+19, 1e+20, 1e+21], "seebeck_coefficient_microvolt_per_K": {"300 K": [672, 473, 275, 89], "600 K": [736, 537, 339, 142], "900 K": [769, 571, 372, 173]}, "seebeck_coefficient_with_scattering_by_density_of_states_microvolt_per_K": {"300 K": [657, 459, 262, 78], "600 K": [718, 520, 321, 124], "900 K": [748, 550, 352, 152]}, "seebeck_coefficient_by_axis_microvolt_per_K": {"a": {"300 K": [674, 476, 277, 91], "600 K": [736, 538, 339, 140], "900 K": [765, 566, 368, 166]}, "b": {"300 K": [664, 466, 268, 83], "600 K": [727, 529, 330, 135], "900 K": [760, 561, 362, 164]}, "c": {"300 K": [681, 482, 284, 94], "600 K": [746, 548, 350, 153], "900 K": [784, 586, 388, 190]}}, "conductivity_over_relaxation_time_1e18_per_ohm_m_s": {"300 K": [0.0088, 0.088, 0.91, 11], "600 K": [0.01, 0.1, 1.0, 11], "900 K": [0.011, 0.11, 1.1, 11]}, "conductivity_over_relaxation_time_by_axis_1e18_per_ohm_m_s": {"a": {"300 K": [0.0076, 0.076, 0.78, 9.6], "600 K": [0.0089, 0.089, 0.9, 9.8], "900 K": [0.0092, 0.092, 0.93, 9.5]}, "b": {"300 K": [0.011, 0.11, 1.2, 13], "600 K": [0.012, 0.12, 1.2, 13], "900 K": [0.012, 0.12, 1.2, 12]}, "c": {"300 K": [0.0074, 0.075, 0.77, 10], "600 K": [0.0093, 0.093, 0.94, 11], "900 K": [0.01, 0.1, 1.0, 11]}}, "fermi_level_below_the_valence_band_top_eV": {"300 K": [-0.14, -0.08, -0.02, 0.1], "600 K": [-0.32, -0.2, -0.08, 0.09], "900 K": [-0.52, -0.34, -0.16, 0.06]}, "conductivity_mass_in_electron_masses": {"300 K": [3.2, 3.2, 3.1, 2.6], "600 K": [2.8, 2.8, 2.7, 2.5], "900 K": [2.7, 2.7, 2.6, 2.6]}, "seebeck_mass_in_electron_masses": {"300 K": [4.0, 4.0, 3.9, 3.1], "600 K": [3.3, 3.3, 3.2, 2.8], "900 K": [2.8, 2.8, 2.8, 2.5]}, "highest_power_factor_over_relaxation_time_1e10_W_per_m_K2_s": {"300 K": 9.8, "600 K": 23, "900 K": 33}, "doping_at_that_power_factor_per_cm3": {"300 K": 5e+20, "600 K": 8e+20, "900 K": 1e+21}, "seebeck_coefficient_at_that_power_factor_microvolt_per_K": {"300 K": 146, "600 K": 158, "900 K": 173}, "gap_of_these_bands_eV": 2.63}, "structure": {"cell": {"a": 10.255, "b": 6.359, "c": 5.528}, "sites": [["Ag", "8g", 0.2227, 0.0675, 0.25], ["B", "4c", 0, 0.6891, 0.25], ["O", "8g", 0.1177, 0.7819, 0.25], ["F", "4c", 0, 0.4713, 0.25]], "relaxed_in": "r²SCAN", "starting_structure": "a calculated one from the Alexandria database"}, "ground_state": {"method": "r²SCAN", "program": "dft", "energy_above_hull_meV_per_atom": 89, "magnetic_order": "none"}, "notes_on_the_results": {"notes": ["The bands are r²SCAN's, corrected by a fit to HSE06's own levels at 38 k-points. Near the edges the fit misses a point that is left out of it by about 1 meV, on average.", "The bands have a gap of 2.63 eV, against a gap of 1.51 eV in r²SCAN with spin–orbit coupling.", "Within 0.3 eV of their top, the valence bands have maxima at Γ (one valley).", "The highest power factor is sought among the dopings of 10¹⁷ to 10²¹ per cm³ that give the coefficient the carriers' own sign, and leave the Fermi level within 0.5 eV of the gap. At 900 K it is still rising at one of those limits."]}, "run_times": {"this_property": ["r²SCAN+SOC single point with band energies, 4 runs (12 atoms, 48 k-points): from 9 s (bands at 8 k-points) to 18 s (bands at 70 k-points) on 16 vCPUs (Intel Xeon), summing to 48 s.", "Gaussian-process model of a hybrid's correction to the bands, 3 runs: 1 to 2 s each on 4 vCPUs (Intel Xeon), summing to 4 s.", "HSE06+SOC single point with band energies, 2 runs (12 atoms, 3×3×3 k-mesh, light settings): 33 s (bands at 12 k-points) and 72 s (bands at 18 k-points) on 16 vCPUs.", "BoltzTraP2, band interpolation and Boltzmann transport (12 atoms, 6 bands, 106 irreducible k-points): 6 s on 4 vCPUs (Intel Xeon).", "BoltzTraP2, band interpolation and search for valleys (12 atoms, 6 bands, 106 irreducible k-points): 2 s on 4 vCPUs (Intel Xeon).", "Together these used 42 vCPU-minutes."]}}